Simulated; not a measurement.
{"formula": "LiFe2P3O10", "space_group": "P2_1/m", "property": "magnetic ground state among collinear orders", "method": {"name": "r²SCAN+U (U = 2.5 eV on Fe)", "program": "dft", "known_error": "On oxides and halides with a U in our tests, it told rightly whether a magnet has a net moment or is an antiferromagnet in 158 of 184, missed measured ordered moments by 0.3 μB on average, and gave an order to 10 of 11 that really have none. Its competing phases and elements may have used any of our builds. Put on one zero, their energies agreed within 0.13 meV per atom in nine of ten, but about one magnetic run in fifty ended in another state."}, "notes": ["The moments are spins alone, and a site's is that within a sphere whose radius is about 0.4 of its atom's shortest bond.", "A label such as O6 counts that element's sites, in the structure's order.", "In our tests on oxides, the gap in r²SCAN with a U missed measured ones by 0.5 eV on average, and was about as often too wide as too narrow."], "caution": "Some of these results are doubtful; see the notes after them.", "values": {"magnetic_order": "antiferromagnetic", "kind_of_order_is_decided_in_this_method": true, "net_moment_μB_per_formula_unit": 0.0, "site_moments_μB": {"Fe": [3.49, -3.49], "O6": [0.04, -0.04]}, "list_of_orders": [{"order": "spins opposed in all of the Fe–Fe pairs at 3.16 Å, none at 3.31 Å, none at 4.60 Å and all at 6.10 Å", "energy_meV_per_magnetic_atom": -1.9}, {"order": "the ground state's order (spins opposed in all of the Fe–Fe pairs at 3.16 Å, none at 3.31 Å, none at 4.60 Å and none at 6.10 Å)", "energy_meV_per_magnetic_atom": -1.8}, {"order": "spins opposed in none of the Fe–Fe pairs at 3.16 Å, none at 3.31 Å, all at 4.60 Å and none at 6.10 Å", "energy_meV_per_magnetic_atom": -1.6}, {"order": "spins opposed in none of the Fe–Fe pairs at 3.16 Å, none at 3.31 Å, all at 4.60 Å and all at 6.10 Å", "energy_meV_per_magnetic_atom": -1.6}, {"order": "parallel spins", "energy_meV_per_magnetic_atom": 0}]}, "structure": {"cell": {"a": 4.596, "b": 8.591, "c": 9.061, "beta": 96.72}, "sites": [["Li", "2a", 0, 0, 0], ["Fe", "4f", 0.0438, 0.0661, 0.3324], ["P", "2e", 0.3323, 0.25, 0.824], ["P", "2e", 0.4627, 0.25, 0.1403], ["P", "2e", 0.6059, 0.25, 0.5345], ["O", "2e", 0.3056, 0.25, 0.4458], ["O", "2e", 0.5578, 0.25, 0.9726], ["O", "2e", 0.5619, 0.25, 0.7081], ["O", "2e", 0.7572, 0.25, 0.235], ["O", "4f", 0.1607, 0.1016, 0.8184], ["O", "4f", 0.2213, 0.6016, 0.4859], ["O", "4f", 0.2831, 0.103, 0.1534]], "relaxed_in": "r²SCAN+U (U = 2.5 eV on Fe)", "starting_structure": "a calculated one from the Materials Project"}, "ground_state": {"method": "r²SCAN+U", "program": "dft", "energy_above_hull_meV_per_atom": 0}, "notes_on_the_results": {"notes": ["By their coarse meshes of k-points, the list's energies can be several meV off.", "Spins are opposed in all of the Fe–Fe pairs at 3.16 Å and in none at 3.31 Å. The spins form (010) layers 1.1 to 3.2 Å apart, two up and two down.", "This is the lowest state found from 18 collinear starts. The list's distances and energies, per Fe, are from rougher runs with fewer k-points, on the structure relaxed from parallel spins. With the full k-points, and relaxed only where that promised a gain, this state lies 1.8 meV per Fe below parallel spins. Relaxing this order promised next to no gain, so its structure is the one to which the parallel start relaxed. The list leaves out further states, from −0.3 up.", "The electrons with a U may settle in several states, and this is the lowest that a search found in this cell."]}}